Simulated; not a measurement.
{"formula": "TlAgFeCl5", "space_group": "C2/c", "property": "electric field gradients and quadrupole couplings", "method": {"name": "r²SCAN+U+rVV10 (U = 2.5 eV on Fe)", "program": "dft", "known_error": "In our tests on 74 crystals, none a known magnet or with a U, 83 quadrupole couplings lay typically 10% from the measured ones, but small ones can be far off, and in four salts with nearly degenerate d orbitals Fe's Mössbauer splittings were mostly 1.6 to 3 times too large."}, "notes": ["The gradients are for atoms at rest. Vzz is the tensor's principal value of largest size. A coupling is the size of eQVzz/h, for the isotope's tabulated quadrupole moment Q (Stone, IAEA, INDC(NDS)-0833, 2021). A site's number counts its element's sites in the structure's order.", "Spin–orbit coupling is left out, which can move the gradients at and beside Tl. In our tests it moved some heavy elements' by next to nothing, and Bi's in Bi₂Se₃ by over half.", "We haven't compared a gradient at Tl with measurement, so the known error doesn't cover it.", "The gradients are those of the magnetic state, whose order, uneven filling of the orbitals or slight distortion can give a site a gradient or an asymmetry that the structure's symmetry forbids. Where it makes a site's atoms differ, the largest is given. An NQR line leaves out the hyperfine field of that order, which would split it.", "The remaining notes are on the crystal's structure and ground state.", "In our tests on five chlorides and bromides, the gap in r²SCAN with a U was up to 1.5 eV too narrow.", "r²SCAN+U+rVV10 can choose the wrong magnetic order, or give one to a crystal that really has none."], "caution": "Some of these results are doubtful; see the notes after them.", "structure": {"cell": {"a": 8.967, "b": 12.183, "c": 8.688, "beta": 111.7}, "sites": [["Tl", "4e", 0, 0.3358, 0.25], ["Ag", "4a", 0, 0, 0], ["Fe", "4e", 0, 0.673, 0.25], ["Cl", "4e", 0, 0.0892, 0.25], ["Cl", "8f", 0.1268, 0.2209, 0.6308], ["Cl", "8f", 0.1678, 0.4293, 0.9499]], "relaxed_in": "r²SCAN+U+rVV10 (U = 2.5 eV on Fe)", "starting_structure": "a calculated one from the Alexandria database"}, "values": {"sites": {"Tl": {"Vzz_1e21_V_per_m2": -9.79, "asymmetry": 0.71}, "Ag": {"Vzz_1e21_V_per_m2": -13.9, "asymmetry": 0.06}, "Fe": {"Vzz_1e21_V_per_m2": -1.29, "asymmetry": 0.19}, "Cl1": {"Vzz_1e21_V_per_m2": -10.4, "asymmetry": 0.81, "Vzz_axis": "at 89° to its shortest bond (to Ag)", "isotope": "35Cl", "quadrupole_coupling_size_MHz": 20.6, "highest_NQR_line_MHz": 11.4}, "Cl2": {"Vzz_1e21_V_per_m2": 8.94, "asymmetry": 0.12, "Vzz_axis": "towards a neighbouring Fe", "isotope": "35Cl", "quadrupole_coupling_size_MHz": 17.7, "highest_NQR_line_MHz": 8.85}, "Cl3": {"Vzz_1e21_V_per_m2": 9.11, "asymmetry": 0.08, "Vzz_axis": "towards a neighbouring Fe", "isotope": "35Cl", "quadrupole_coupling_size_MHz": 18.0, "highest_NQR_line_MHz": 9.0}}}, "ground_state": {"method": "r²SCAN+U+rVV10", "program": "dft", "energy_above_hull_meV_per_atom": 33, "magnetic_order": "antiferromagnetic"}, "notes_on_the_results": {"notes": ["By Löwdin's projections, Cl1's p orbital along the axis of Vzz holds 1.97 electrons, and the two across it 1.79 each on average; Cl2's p orbital along the axis of Vzz holds 1.74 electrons, and the two across it 1.88 each on average; Cl3's p orbital along the axis of Vzz holds 1.75 electrons, and the two across it 1.88 each on average. These counts move charge from anions to cations, so they compare only between sites with like neighbours, and to about 0.03 electron. In our tests an imbalance of under 0.2 electron followed the gradient poorly.", "Where the asymmetry is near 1, Vzz's sign and axis say little."]}, "run_times": {"this_property": ["r²SCAN+U+rVV10 single point with electric field gradients (32 atoms, 64 k-points, spin-polarised): 3.5 min on 16 vCPUs (Intel Xeon).", "r²SCAN+U+rVV10 single point (32 atoms, 64 k-points, spin-polarised): 6.2 min on 16 vCPUs (Intel Xeon).", "Together these used 2.6 vCPU-hours."]}}